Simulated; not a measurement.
{"formula": "Sc4CoIn", "space_group": "Immm", "property": "relaxed structure and formation energy", "method": {"name": "r²SCAN", "program": "dft", "known_error": "On magnetic metals in our tests, it missed measured formation enthalpies by 0.08 eV per atom and volumes by 2% on average. Its competing phases and elements may have used any of our builds. Put on one zero, their energies agreed within 0.13 meV per atom in nine of ten, but about one magnetic run in fifty ended in another state."}, "notes": ["A learned potential took the relaxation's first steps, and DFT finished it. No distortion of lower symmetry was looked for, except any that an order of spins or orbitals brings, so the crystal may be unstable against one.", "The hull is built from a list of measured and predicted phases of these elements, in the same method. Most of those were relaxed by a learned potential and then loosely by DFT, which in a few left the potential's cell as it was.", "In our tests the cohesive energies of 22 transition metals missed by 0.4 eV per atom on average, and a compound carries its elements' errors in proportion.", "The states at the Fermi level are averaged over about 0.1 eV.", "A label such as Sc1 counts that element's sites, in the structure's order.", "The formation energy is relative to hcp Sc (ferromagnetic in r²SCAN, unlike the real metal; the moments lower that metal by about 40 meV per Sc atom), ferromagnetic fcc Co (lower in r²SCAN than its usual form) and tetragonal In.", "Our list of phases has no other structure of this formula, so none was compared.", "r²SCAN puts the magnetic metals Cr, Fe and Co too low in energy beside many of their compounds, so one that has been made can seem unstable, most of all where that element is among its competing phases. In our tests, the formation energies of CoSb, Co₂P, Zr₂Co, HfCo₂, FeGe, FeSi and Cr₃Si lay about 0.1 to 0.2 eV per atom above measured ones, but those of Pt's alloys with Cr or Fe (CrPt₃, FePt, FePt₃ and Fe₃Pt) lay about as far below."], "caution": "Some of these results are doubtful; see the notes after them.", "structure": {"cell": {"a": 5.353, "b": 6.683, "c": 14.28}, "sites": [["Sc", "4g", 0, 0.2888, 0], ["Sc", "4i", 0, 0, 0.1749], ["Sc", "8l", 0, 0.2589, 0.3829], ["Co", "4e", 0.2598, 0, 0], ["In", "4j", 0.5, 0, 0.3051]], "relaxed_in": "r²SCAN", "before_relaxation": {"source": "a calculated one from the Alexandria database", "space_group": "C2/c", "cell": {"a": 8.277, "b": 12.206, "c": 5.493, "beta": 107.97}, "sites": [["Sc", "8f", 0.11, 0.162, 0.053], ["Sc", "8f", 0.2223, 0.423, 0.3727], ["Co", "4e", 0, 0.0005, 0.25], ["In", "4e", 0, 0.628, 0.25]]}}, "values": {"formation_energy_eV_per_atom": -0.335, "energy_above_hull_meV_per_atom": 18, "cohesive_energy_eV_per_atom": 4.21, "band_gap_eV": 0.0, "states_at_fermi_level_per_eV_per_atom": 0.36, "unenhanced_sommerfeld_coefficient_mJ_per_K2_per_mol_of_atoms": 0.85, "density_g_per_cm3": 4.6, "volume_Å3_per_atom": 21.29, "magnetic_order": "antiferromagnetic", "kind_of_order_is_decided_in_this_method": true, "net_moment_μB_per_formula_unit": 0.0, "dimensions_of_bonding": 3, "is_polar": false, "nearest_neighbours_Å": {"Sc–Co": 2.38, "Sc–In": 3.12}, "neighbours": {"Sc1": "2 Co at 2.38 Å (72° apart), 7 Sc (1 at 2.82, 2 at 3.16 and 4 at 3.17 Å) and 2 In at 3.12 Å", "Sc2": "2 Co at 2.86 Å (58° apart), 8 Sc (2 at 3.16, 4 at 3.23 and 2 at 3.44 Å) and 4 In (2 at 3.26 and 2 at 3.35 Å)", "Sc3": "2 Co at 2.65 Å (58° apart), 3 In (1 at 3.13 and 2 at 3.38 Å) and 8 Sc at 3.17 to 3.46 Å", "Co": "8 Sc (2 at 2.38, 4 at 2.65 and 2 at 2.86 Å) and 2 Co at 2.57 and 2.78 Å", "In": "12 Sc at 3.12 to 3.38 Å [anticuboctahedron]"}, "lowest_mixture_of_other_formulas": [{"formula": "Sc3In", "space_group": "P6_3/mmc", "share_of_atoms": 0.667, "formation_energy_eV_per_atom": -0.382, "structure_is_from": "the Materials Project"}, {"formula": "ScCo", "space_group": "Pm-3m", "share_of_atoms": 0.333, "formation_energy_eV_per_atom": -0.295, "structure_is_from": "the Materials Project"}], "energy_above_that_mixture_meV_per_atom": 18}, "notes_on_the_results": {"notes": ["The crystal's relaxation began in space group C2/c with 12 atoms in the primitive cell, and ended within 0.03 Å of the higher symmetry of space group Immm.", "DFT often gives a metal weak moments that the real one lacks, so this one's may not be real.", "Against the structure on which the magnetic orders were first compared, the lowest one's relaxation strains the crystal by up to 16.1% and shifts atoms by up to 0.60 Å."]}, "run_times": {"relaxation_and_ground_state": ["The learned potential PET-OMat, first guess at the structure, which DFT may not use (12 atoms): 13 s on 4 vCPUs (AMD EPYC).", "r²SCAN single point, 2 runs (12 atoms): 17 s (135 k-points, light settings) and 25 s (36 k-points, spin-polarised) on 4 vCPUs (AMD EPYC).", "r²SCAN single point, 36 runs: from 12 s (12 atoms, 135 k-points, spin-polarised, light settings) to 3.1 min (24 atoms, 192 k-points, spin-polarised) on 16 vCPUs (AMD EPYC), summing to 27 min.", "r²SCAN relaxation, 20 runs: from 15 s (12 atoms, 150 k-points, 5 steps) to 22 min (24 atoms, 192 k-points, spin-polarised, 17 steps) on 16 vCPUs, summing to 74 min.", "r²SCAN single point (24 atoms, 80 k-points, spin-polarised, light settings): 1.7 min on 16 vCPUs (Intel Xeon).", "r²SCAN single point with band energies (24 atoms, 192 k-points, bands at 250 k-points, spin-polarised): 5.1 min on 16 vCPUs (AMD EPYC).", "Together these used 29 vCPU-hours."]}}